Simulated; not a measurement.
{"formula": "Ti3FeRu2", "space_group": "P4/mmm", "property": "magnetic moments under pressure", "method": {"name": "r²SCAN, from cells of slightly less and more volume with the shape and atoms relaxed, at 0 K", "program": "dft", "known_error": "In our tests of r²SCAN on three strongly magnetic metals, the net moment's fall with pressure was within 12% of the measured one in two of them, but three times too small in YFe₂, and in 29 crystals whose d ln m/d ln V was 1 or more, another meta-GGA found no magnetic order in half, and typically differed by a factor of two in the rest."}, "notes": ["The remaining notes are on the crystal's structure and ground state.", "r²SCAN puts the magnetic metals Cr, Fe and Co too low in energy beside many of their compounds, so one that has been made can seem unstable, most of all where that element is among its competing phases.", "r²SCAN can give a metal moments that are too large, or that the real one lacks, and can choose the wrong order."], "values": {"log_moment_slope_with_log_volume": 4.48, "hydrostatic_bulk_modulus_GPa": 201}, "structure": {"cell": {"a": 3.044, "c": 9.067}, "sites": [["Ti", "1a", 0, 0, 0], ["Ti", "2g", 0, 0, 0.3399], ["Fe", "1d", 0.5, 0.5, 0.5], ["Ru", "2h", 0.5, 0.5, 0.1692]], "relaxed_in": "r²SCAN", "starting_structure": "a calculated one from the Alexandria database"}, "ground_state": {"method": "r²SCAN", "program": "dft", "energy_above_hull_meV_per_atom": 6, "magnetic_order": "antiferromagnetic"}, "notes_on_the_results": {"notes": ["With 2% less and more volume (steps of 0.02 in ln V), and the shape and atoms relaxed, in the same magnetic order, the pressure changes by +4.20 and −3.84 GPa, which is a bulk modulus of 201 GPa. Each 1% of volume changes a by 0.33% and c by 0.33%.", "The integral of the spin density's size, which is 0.43 μB per atom, changes by −8.88% when squeezed and by +9.03% when stretched, so d ln m/d ln V is 4.48."]}, "run_times": {"this_property": ["r²SCAN relaxation in a fixed cell, 5 runs (12 atoms, 512 k-points, spin-polarised): from 29 s (2 steps) to 39 s (3 steps) on 16 vCPUs (AMD EPYC), summing to 2.8 min."]}}